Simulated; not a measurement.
{"formula": "BaF2", "space_group": "P-62m", "property": "electric field gradients and quadrupole couplings", "method": {"name": "r²SCAN", "program": "dft", "known_error": "In our tests on 74 crystals, 83 quadrupole couplings of various elements lay typically 10% from the measured ones, and within 25% four times in five, though small ones can be far off."}, "notes": ["The gradients are for atoms at rest. Vzz is the tensor's principal value of largest size. A coupling is the size of eQVzz/h, for the isotope's tabulated quadrupole moment Q (Stone, IAEA, INDC(NDS)-0833, 2021). A site's number counts its element's sites in the structure's order.", "The remaining notes are on the crystal's structure and ground state.", "The gap of a halide in r²SCAN is typically 25 to 35% too narrow, by our tests."], "structure": {"cell": {"a": 6.813, "c": 3.976}, "sites": [["Ba", "1a", 0, 0, 0], ["Ba", "2d", "1/3", "2/3", 0.5], ["F", "3f", 0.4145, 0, 0], ["F", "3g", 0.7434, 0, 0.5]], "relaxed_in": "r²SCAN", "starting_structure": "a calculated one from the Open Quantum Materials Database"}, "values": {"sites": {"Ba1": {"Vzz_1e21_V_per_m2": -10.5, "asymmetry": 0.0, "Vzz_axis": "along c", "isotope": "137Ba", "quadrupole_coupling_size_MHz": 59.7, "highest_NQR_line_MHz": 29.9}, "Ba2": {"Vzz_1e21_V_per_m2": 11.2, "asymmetry": 0.0, "Vzz_axis": "along c", "isotope": "137Ba", "quadrupole_coupling_size_MHz": 63.9, "highest_NQR_line_MHz": 32.0}, "F1": {"Vzz_1e21_V_per_m2": -1.48, "asymmetry": 0.71}, "F2": {"Vzz_1e21_V_per_m2": -0.34, "asymmetry": 0.41}}}, "ground_state": {"method": "r²SCAN", "program": "dft", "energy_above_hull_meV_per_atom": 24, "magnetic_order": "none"}, "notes_on_the_results": {"notes": ["The remaining notes are on the crystal's structure and ground state.", "The crystal lies 24 meV per atom above another structure of this formula, a measured one (COD 9009004) in space group Fm-3m."]}, "run_times": {"this_property": ["r²SCAN single point with electric field gradients (9 atoms, 360 k-points): 17 s on 4 vCPUs (Intel Xeon)."]}}